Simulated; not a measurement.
{"formula": "FeSb4", "space_group": "C222_1", "property": "relaxed structure and formation energy", "method": {"name": "r²SCAN", "program": "dft", "known_error": "On compounds other than oxides and halides in our tests, it missed measured formation enthalpies by 0.06 eV per atom and volumes by 1.6% on average. Its competing phases and elements may have used any of our builds. Put on one zero, their energies agreed within 0.13 meV per atom in nine of ten, but about one magnetic run in fifty ended in another state."}, "notes": ["A learned potential took the relaxation's first steps, and DFT finished it. No distortion of lower symmetry was looked for, except any that an order of spins or orbitals brings, so the crystal may be unstable against one.", "The values with spin–orbit coupling rest on a further run, with no atom moved. All the others leave it out.", "The hull is built from a list of measured and predicted phases of these elements, in the same method. Most of those were relaxed by a learned potential and then loosely by DFT, which in a few left the potential's cell as it was.", "In our tests the cohesive energies of 22 transition metals missed by 0.4 eV per atom on average, and a compound carries its elements' errors in proportion.", "A label such as Sb1 counts that element's sites, in the structure's order.", "r²SCAN puts the magnetic metals Cr, Fe and Co too low in energy beside many of their compounds, so one that has been made can seem unstable, most of all where that element is among its competing phases. In our tests, the formation energies of CoSb, Co₂P, Zr₂Co, HfCo₂, FeGe, FeSi and Cr₃Si lay about 0.1 to 0.2 eV per atom above measured ones, but those of Pt's alloys with Cr or Fe (CrPt₃, FePt, FePt₃ and Fe₃Pt) lay about as far below."], "caution": "Some of these results are doubtful; see the notes after them.", "values": {"formation_energy_eV_per_atom": 0.116, "energy_above_hull_meV_per_atom": 116, "cohesive_energy_eV_per_atom": 2.85, "band_gap_eV": 0.45, "gap_is_direct": false, "least_direct_gap_eV": 0.57, "density_g_per_cm3": 7.46, "volume_Å3_per_atom": 24.16, "magnetic_order": "none", "formation_energy_with_spin_orbit_eV_per_atom": 0.118, "band_gap_with_spin_orbit_eV": 0.4, "least_direct_gap_with_spin_orbit_eV": 0.57, "dimensions_of_bonding": 3, "is_polar": false, "nearest_neighbours_Å": {"Fe–Sb": 2.52}, "neighbours": {"Fe": "6 Sb (2 at 2.52, 2 at 2.56 and 2 at 2.62 Å) [octahedron, angles 81 to 111°]", "Sb1": "2 Fe at 2.56 and 2.62 Å (132° apart) and 2 Sb at 2.89 and 3.02 Å", "Sb2": "1 Fe at 2.52 Å and 3 Sb (2 at 2.84 and 1 at 3.02 Å)"}, "lowest_mixture_of_other_formulas": [{"formula": "Sb", "share_of_atoms": 0.8}, {"formula": "Fe", "share_of_atoms": 0.2}], "energy_above_that_mixture_meV_per_atom": 116}, "structure": {"cell": {"a": 6.025, "b": 12.193, "c": 6.576}, "sites": [["Fe", "4b", 0, 0.1854, 0.25], ["Sb", "8c", 0.185, 0.1955, 0.6098], ["Sb", "8c", 0.2313, 0.4714, 0.7095]], "relaxed_in": "r²SCAN", "before_relaxation": {"source": "a guess, made by putting other elements into another crystal's structure, and relaxing or resizing it with learned potentials", "space_group": "C222_1", "cell": {"a": 6.031, "b": 12.299, "c": 6.622}, "sites": [["Fe", "4b", 0, 0.1839, 0.25], ["Sb", "8c", 0.1849, 0.196, 0.6098], ["Sb", "8c", 0.2317, 0.472, 0.7104]]}}, "notes_on_the_results": {"notes": ["With a gap as narrow as this crystal's, r²SCAN can put the wrong valley lowest, as it does in Ge.", "The formation energy is relative to ferromagnetic bcc Fe and rhombohedral Sb.", "Another structure of this formula, one built by analogy with a form of FeP₄, in space group C2/c, is level with the crystal, and its volume is about 7% larger.", "The relaxed crystal is itself among the listed phases, one built by analogy with a form of FeP₄.", "No moments survive from a start with parallel spins.", "The band gap is indirect, from a point near k = (0.51, 0, 0.01) to a point near k = (0, 0.89, 0.33). The least direct gap lies at a point near k = (0, 0.92, 0.34). Here k is in the reciprocal axes of the conventional cell.", "In r²SCAN, a gap as narrow as this crystal's is often half the real one, or less."]}, "run_times": {"relaxation_and_ground_state": ["The learned potential PET-OMat, first guess at the structure, which DFT may not use (10 atoms): 11 s on 4 vCPUs (AMD EPYC).", "r²SCAN single point, 4 runs (10 atoms): from 9 s (48 k-points) to 25 s (48 k-points, spin-polarised) on 4 vCPUs (AMD EPYC), summing to 73 s.", "r²SCAN relaxation (10 atoms, 96 k-points, 8 steps): 17 s on 16 vCPUs (AMD EPYC).", "r²SCAN single point with band energies (10 atoms, 96 k-points, bands at 100 k-points): 15 s on 16 vCPUs (AMD EPYC).", "r²SCAN single point with band energies, 3 runs (10 atoms, 96 k-points): from 15 s (bands at 15 k-points) to 26 s (bands at 26 k-points) on 4 vCPUs (AMD EPYC), summing to 64 s.", "r²SCAN+SOC single point with band energies (10 atoms, 48 k-points, bands at 15 k-points): 19 s on 16 vCPUs (AMD EPYC).", "Together these used 23 vCPU-minutes."]}}